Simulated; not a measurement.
{"formula": "CsKPaCl6", "space_group": "P-31c", "property": "refractive index and optical absorption", "method": {"name": "r²SCAN+rVV10 by independent particles, moved to HSE06's gap, without excitons, local fields, phonons or spin–orbit coupling", "program": "dft", "known_error": "We have no test on magnets, and in our tests on 54 other crystals with direct gaps over 1.2 eV, it missed the refractive index measured below the gap by 3% on average."}, "notes": ["Spin–orbit coupling, which is left out, splits a partly filled f shell, and may change the gap and this spectrum markedly.", "The onsets share the error of HSE06's gap. We have no test on such magnets, and in our tests on four magnetic dioxides of actinides HSE06 missed the measured gap by 0.3 eV on average.", "Coordinates of k are in the reciprocal axes of the conventional cell.", "The remaining notes are on the crystal's structure and ground state.", "Few compounds of Pa have been made, so a missing competing phase is likelier than usual.", "A partly filled 5f shell has several states in r²SCAN, and a calculation can end in one that is up to 0.1 eV per atom above the lowest, with another gap and another ranking of the magnetic orders.", "r²SCAN puts the filled 5f levels of protactinium too high and the empty ones too low, so the real gap may be much wider than r²SCAN's, as it was by 1.5 to 2 eV in our tests of three dioxides.", "With spin–orbit coupling a gap in r²SCAN+rVV10 is usually too narrow, so it needn't be nearer the real one than the gap without.", "r²SCAN+rVV10 can choose the wrong magnetic order, or give one to a crystal that really has none."], "caution": "Some of these results are doubtful; see the notes after them.", "structure": {"cell": {"a": 8.189, "c": 10.741}, "sites": [["Cs", "2c", "1/3", "2/3", 0.25], ["K", "2b", 0, 0, 0], ["Pa", "2d", "2/3", "1/3", 0.25], ["Cl", "12i", 0.0765, 0.3901, 0.6107]], "relaxed_in": "r²SCAN+rVV10", "starting_structure": "a calculated one from the Alexandria database"}, "values": {"refractive_index_at_long_wavelengths": 1.61, "electronic_permittivity": 2.6, "refractive_index_at_589_nm": 1.63, "refractive_index_at_589_nm_by_polarisation": {"across c": 1.64, "along c": 1.62}, "birefringence_at_long_wavelengths": 0.016, "birefringence_at_589_nm": 0.016, "abbe_number": 48, "onset_of_direct_absorption_at_1_per_μm_eV": 4.8, "onset_above_band_gap_eV": 1.36, "onset_of_direct_absorption_at_10_per_μm_eV": 5.03, "direct_absorption_at_589_nm_per_μm": 0, "efficiency_of_an_ideal_solar_cell_0.5_μm_thick_by_direct_absorption_percent": 0.1}, "ground_state": {"method": "r²SCAN+rVV10", "program": "dft", "energy_above_hull_meV_per_atom": 53, "magnetic_order": "ferromagnetic", "kind_of_order_is_decided_in_this_method": false}, "notes_on_the_results": {"notes": ["Every transition is moved up by 2.11 eV, which makes the least direct gap 3.44 eV, as in HSE06. That is also its band gap.", "The transition across r²SCAN+rVV10's least direct gap, at a point near k = (0.33, 0.33, 0.29), is forbidden or nearly so: its Kane energy 2|p|²/m is under 0.01 eV. No transition at that point up to 3.0 eV higher has a mean Kane energy of 1 eV.", "Direct absorption that is under 1 per μm, but can still matter in a thick piece, begins at the least direct gap of 3.44 eV.", "The polarisations' onsets lie close together: their spread, from where one reaches 1 per μm to where all do, is 0.04 eV.", "Up to 10 eV, the mean ε₂, smoothed by 0.1 eV, has peaks of 0.39 at 5.0 eV, 1.4 at 7.2 eV and 4.2 at 8.7 eV.", "The shift exceeds the gap that it corrects, so the strength of the absorption near the edge is uncertain. Where that absorption is strong, the index is uncertain too, even at long wavelengths. In a magnet one shift for all transitions is crude, and those within an ion's own shell, which colour many such crystals, are missing. With Pa, spin–orbit coupling could lower the edge by anything from almost nothing to about 1.2 eV, and no value from this spectrum is corrected for that. If p, d or f levels of Pa form a band edge, spin–orbit coupling mixes them, which can brighten a weak or forbidden transition, though not one that parity forbids. r²SCAN+rVV10 misplaces the f levels of Pa, so the transitions from or to them are unreliable.", "The remaining notes are on the crystal's structure and ground state.", "The ground state's moments on protactinium are the spins alone, without the orbital moments that spin–orbit coupling brings. The real moments on protactinium, and their order, may be quite different, or they may vanish.", "The magnetic order is undecided, since the lowest states are too close to rank with confidence. The spins lie 7.2 Å or more apart and hardly couple, so they would be paramagnetic at all but the lowest temperatures."]}, "run_times": {"this_property": ["HSE06 single point with band energies (18 atoms, 18 k-points, bands at 3 k-points, spin-polarised): 5.5 min on 16 vCPUs (Intel Xeon).", "HSE06 single point with band energies (18 atoms, 18 k-points, bands at 3 k-points, spin-polarised): 3.0 min on 32 vCPUs (Intel Xeon).", "PBEsol+U single point, 2 runs (18 atoms, 2×2×2 k-mesh, spin-polarised): 28 to 29 s each on 4 vCPUs (Intel Xeon).", "PBEsol+U search for the lowest filling of the orbitals (18 atoms, 2×2×2 k-mesh, spin-polarised, light settings): 23 s on 4 vCPUs (Intel Xeon).", "r²SCAN+rVV10 single point with independent-particle optics, 2 runs (18 atoms, 81 k-points, spin-polarised): 95 s (1 k-point for the optics, 54 empty bands) and 16 min (131 empty bands, k·p interpolation between the k-points) on 16 vCPUs (Intel Xeon).", "Together these used 8.0 vCPU-hours."]}}